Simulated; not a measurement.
{"formula": "Ba3Ag2Sn9", "space_group": "Immm", "property": "orbital make-up of the electronic states", "method": {"name": "r²SCAN, with Löwdin's projections of the states", "program": "our DFT code", "known_error": "In our tests on 61 crystals, our DFT code and VASP agreed within 0.05 eV on a centre and 1 point on a share nine times in ten, but another choice of orbitals often changes a share by 10 to 60% of itself, and typically moves a centre by 0.1 eV, or by 0.3 for an early metal's d and 0.7 for a metal's p."}, "notes": ["Our DFT code projects the states on free atoms' orbitals, made orthogonal by Löwdin's method, and our own script averages over energy, so counts and shares are approximate.", "A shell's centre is the mean energy of the middle 80% of its filled states, over all its element's atoms, and its marks are the means around their 10% and 90% points. Its count includes its share of the bonds, so a formally empty shell has one too.", "Energies are from the Fermi level, and states are counted down to −12 eV, or −17 for Ba 5p, Sn 5s and Sn 5p. A shell may have gaps between its marks, so its centre is a mean and needn't be a level. Weight in a distant band can pull a mark far out, and the centre too.", "Densities of states are of both spins, and are converged to about 5%, except beside narrow peaks and in dips. Those at the Fermi level are averaged over about 0.1 eV, so beside a steep edge they take in its tail.", "The rest of the states lies in shells that aren't named, such as most elements' outer s, or in no orbital, as between the atoms. Most metals' empty p shells aren't projected on, so their neighbours' counts and shares take in part of that weight.", "The empty d shell of Ba is projected on for the shares, and not for the counts.", "The d shell of Ba is wide enough to take in part of the neighbours' states, so its weight at the Fermi level can be too high.", "These states are calculated without spin–orbit coupling, which would split Ba 5p and Sn 5p.", "The remaining notes are on the crystal's structure and ground state.", "r²SCAN puts grey tin, the reference for Sn, about 0.1 eV per atom too far below white tin, the metal (against the real difference in Mehl et al., arXiv:2010.07168). So a metal's formation energy can be about 0.1 eV too high for each Sn atom, as our fit to measured intermetallics also finds, with a wide scatter. That changes its energy above the hull only where elemental Sn is a competing phase."], "values": {"filled_shells": {"Ba 5p": {"electrons_per_atom": 6.0, "centre_eV": -14.47, "lower_mark_eV": -14.7, "upper_mark_eV": -14.2}, "Ag 4d": {"electrons_per_atom": 9.8, "centre_eV": -5.12, "lower_mark_eV": -5.8, "upper_mark_eV": -4.4}, "Sn 5s": {"electrons_per_atom": 1.6, "centre_eV": -7.28, "lower_mark_eV": -9.7, "upper_mark_eV": -2.7}, "Sn 5p": {"electrons_per_atom": 2.9, "centre_eV": -2.91, "lower_mark_eV": -7.4, "upper_mark_eV": -0.8}}, "states_at_the_fermi_level_per_eV_per_atom": 0.24, "mean_states_per_eV_per_atom_in_ranges_from_the_fermi_level": {"−1.5 to 0 eV": 0.36, "−0.3 to 0 eV": 0.26, "0 to 0.3 eV": 0.31, "0 to 1.5 eV": 0.54}, "shares_at_the_fermi_level_percent": {"Sn 5p": 64, "Ba 5d": 16, "Sn 5s": 10, "Ag 4d": 2, "the rest": 7}, "states_at_the_fermi_level_per_eV_per_atom_of_its_element": {"Ba 5d": 0.18, "Ag 4d": 0.041, "Sn 5s": 0.038, "Sn 5p": 0.24}}, "structure": {"cell": {"a": 4.69, "b": 12.261, "c": 14.719}, "sites": [["Ba", "2a", 0, 0, 0], ["Ba", "4i", 0, 0, 0.2843], ["Ag", "4h", 0, 0.1453, 0.5], ["Sn", "2d", 0.5, 0, 0.5], ["Sn", "8l", 0, 0.305, 0.1529], ["Sn", "8l", 0, 0.3348, 0.3745]], "relaxed_in": "r²SCAN", "starting_structure": "a calculated one from the Alexandria database"}, "ground_state": {"method": "r²SCAN", "program": "our DFT code", "energy_above_hull_meV_per_atom": 102, "magnetic_order": "none"}, "notes_on_the_results": {"notes": ["Within 1.5 eV of the Fermi level the density of states, per eV and atom and averaged over about 0.1 eV, is highest (0.83) at +1.45 eV. Within 1.5 eV of the Fermi level it is lowest (0.23) at −0.05 eV."]}, "run_times": {"this_property": ["Our DFT code, r²SCAN single point with density of states, 2 runs (14 atoms, 8×8×8 k-mesh, 15×15×15 k-mesh for the density of states): 1.8 to 5.1 min each on 16 vCPUs.", "Of these, the runs added for the analysis of the shells (methods run: r²SCAN) used 82 vCPU-minutes.", "Of these, the runs added for the analysis of the Fermi level (methods run: r²SCAN) used 29 vCPU-minutes.", "A calculation may also rest on runs that weren't added for it."]}}